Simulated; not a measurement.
{"material": "amorphous TiO₂", "defect": "Ir in place of Ti", "method": "These results are calculated by density functional theory, in the hybrid HSE06 unless a key names another functional. The film is modelled by 6 periodic cells, with no surface, which were chosen from 8 for a low energy and a wide gap. First the learned potential PET-MAD-S 1.6 quenched them from the melt at about 50 K/ps, with springs to keep hot anions from pairing. r²SCAN then aged each by keeping whichever of over 100 local disturbances lowered it, and r²SCAN+rVV10 relaxed it to zero stress. Plain r²SCAN then relaxed its atoms once more. Each site is a random Ti atom of a cell. The film only relaxes about the defect, and isn't melted or annealed with it, so an impurity that was there during growth may be bonded otherwise. Our plane-wave PAW DFT code relaxed each charge at fixed volume and spin, first in r²SCAN (500 eV) from distorted starts and from the neighbouring charges' structures, and then in HSE06 (450 eV) from the best of those, at Γ. Spin–orbit coupling and zero-point motion are left out. Charged cells have Kumagai and Oba's correction, and vertical levels that of Gake et al., both in our own code, with the film's dielectric constants from perturbation theory in r²SCAN, at Γ in one to three of its cells.", "known_error": "In our tests, mostly on vacancies, H and main-group guests in oxides and nitrides, a site's thermodynamic level in HSE06 moved by 0.05 eV in VASP at the same structures (root mean square), by 0.2 in a cell four times as large, and by 0.2 with 60% more starts, which moved a mean of six sites by 0.1. Most hardly moved, and a few by 1 eV or more. Those starts moved HSE06's vertical levels by 0.4 eV, and formation energies in both HSE06 and r²SCAN by 0.2, apart from two sites in Si₃N₄. Where we compared them, HSE06's gaps of such cells lay from about 1.5 eV under measured ones (SiO₂ and AlN) to about 1 over (Nb₂O₅), so whether a level near an edge is in a real film's gap isn't settled.", "check_against_measurements": "In HSE06, eleven vertical levels in amorphous oxides were 0.9 eV from measured absorption, photoemission and detrapping energies (root mean square), which misses our bar of 0.6, though an absorption also has the attraction that these leave out. The error in a change was 1.2 eV, against 2.1 for predicting none. HSE06's thermodynamic levels in two silicate glasses failed against redox potentials in melts: under 80% of pairs were in order, and changes were worse than predicting none. A melt compensates each charge and these cells don't, and the errors follow the defect's charge, by about 1 eV for each unit.", "definitions": "A level is the Fermi level at which two relaxed charges are equal in energy, whatever barrier lies between them. A vertical level keeps the atoms of its first charge, and has no attraction between electron and hole. Each method's edges are its own highest filled and lowest empty levels of the same cell with nothing added. They can be tail states, and they and the film's own traps can lie on the miscoordinated atoms that a fast quench leaves. U is the level at which a charge gains an electron less that at which it loses one. It is given only at sites where every carrier is on or beside the defect, and the spin on the Ir changes in both steps with no bond between anions made or broken, so its mean needn't be the difference of the mean levels. A carrier counts as spread if under about half of it lies in a sphere of 15 atoms' volume. So small a cell can't hold a shallow, hydrogen-like state. A state with no unpaired electron is spin-restricted. Each method has its own state of each charge, which is the lowest that it found, except that one with a spread carrier has to be 0.7 eV lower to count, and one with a carrier trapped elsewhere 0.5 eV. Charges that weren't tried can be lower, as the film itself can trap further carriers. A bond is any contact within 0.45 Å of the covalent radii's sum that no third atom bridges at over 80°. Formation energies have the Fermi level at the method's own valence edge, and exchange atoms with fcc Ir and ω-Ti. They leave out what the glass itself gained, where undoing the defect shows a gain. If the Ir held all the change, its formal valence would be the charge plus 4. An atom's spin or share is that in its Voronoi cell.", "charges_tried": ["+1", "0", "−1", "−2", "−3"], "site": "2 of 6", "place_angstrom": [4.15, 3.65, 0.41], "bonds_of_the_Ti_that_was_there_in_r2scan": "O at 1.84, O at 1.85, O at 1.86, O at 1.88, O at 2.14 Å", "the_host_cells_atoms_by_number_of_bonds_in_r2scan": {"O": {"2": 16, "3": 46, "4": 10}, "Ti": {"5": 8, "6": 26, "7": 2}}, "structure_before_relaxing_made_from_the_r2scan_host": {"lattice_angstrom": [[10.793, -0.065, -0.27], [-0.067, 10.968, -0.284], [-0.276, -0.288, 10.715]], "positions_angstrom": {"O1": [7.68, 6.9, 1.8], "O2": [7.91, 8.21, 5.47], "O3": [10.62, 1.47, -0.19], "O4": [2.48, 8.18, 9.56], "O5": [7.06, 0.1, 5.81], "O6": [9.34, 9.24, 10.44], "O7": [0.48, 2.34, 2.52], "O8": [8.64, 2.74, 4.87], "O9": [9.69, 10.28, 5.7], "O10": [10.11, 0.92, 4.14], "O11": [2.57, 9.88, 7.36], "O12": [8.84, 8.46, 7.78], "O13": [8.07, 4.98, 10.7], "O14": [4.33, 8.24, 6.93], "O15": [4.32, 9.82, 9.29], "O16": [4.97, 2.05, 4.67], "O17": [9.86, 8.01, 3.84], "O18": [8.25, 10.81, 8.24], "O19": [2.88, 0.3, 4.16], "O20": [3.62, 3.24, 7.32], "O21": [2.43, 6.11, 8.13], "O22": [8.29, 9.58, 2.93], "O23": [10.29, 6.23, 5.7], "O24": [3.7, 8.66, 4.06], "O25": [3.19, 6.56, 1.28], "O26": [7.42, 1.4, 3.32], "O27": [0.3, 3.58, 5.52], "O28": [8.16, 3.48, 1.76], "O29": [2.38, 2.29, 10.95], "O30": [8.43, 4.74, 6.47], "O31": [6.6, 2.62, 6.76], "O32": [1.12, 6.57, 0.01], "O33": [5.7, 4.17, 8.3], "O34": [7.05, 7.51, 9.61], "O35": [1.03, 5.68, 3.93], "O36": [1.36, 1.11, 6.26], "O37": [6.39, 9.19, 7.71], "O38": [5.96, 7.65, 3.84], "O39": [5.81, 10.2, 2.46], "O40": [5.01, 2.38, 9.98], "O41": [9.69, 2.17, 7.36], "O42": [9.18, 0.67, 1.75], "O43": [7.97, 2.4, 9.58], "O44": [7.0, 10.34, -0.1], "O45": [4.77, 6.48, 9.31], "O46": [5.75, 0.61, 8.55], "O47": [2.72, 3.16, 4.46], "O48": [0.59, 8.34, 7.14], "O49": [8.39, 5.83, 3.86], "O50": [1.73, 4.38, 1.92], "O51": [5.93, 4.85, 0.42], "O52": [4.22, 0.58, 0.74], "O53": [0.42, 10.17, 2.49], "O54": [2.4, 7.18, 5.72], "O55": [1.58, -0.3, 0.36], "O56": [0.13, 0.1, 8.54], "O57": [4.55, 3.57, 2.22], "O58": [5.46, 7.79, 1.02], "O59": [10.3, 5.99, 1.4], "O60": [1.02, 9.45, 4.84], "O61": [9.71, 6.04, 8.53], "O62": [3.93, 5.65, 4.1], "O63": [3.25, 9.34, 1.69], "O64": [4.84, 5.87, 6.65], "O65": [3.21, 4.57, 9.9], "O66": [4.19, 0.79, 6.79], "O67": [9.92, 4.03, 3.16], "O68": [1.45, 7.81, 3.03], "O69": [10.62, 3.69, 10.07], "O70": [6.11, 4.32, 4.86], "O71": [7.11, 6.44, 7.26], "O72": [6.73, 1.64, 0.95], "Ti73": [6.8, 1.71, 5.08], "Ti74": [9.37, 1.26, 8.88], "Ti75": [3.12, 1.49, 5.43], "Ti76": [2.88, 6.72, -0.52], "Ti77": [1.0, 2.9, 0.78], "Ti78": [0.69, 7.38, 4.84], "Ti79": [9.46, 4.66, 4.98], "Ti80": [4.55, 10.14, 7.52], "Ti81": [5.34, 11.38, 10.14], "Ti82": [0.75, 10.3, 6.89], "Ti83": [3.88, 4.9, 8.06], "Ti84": [4.17, 7.09, 5.09], "Ti85": [10.0, 9.93, 3.7], "Ti86": [7.85, 7.73, 3.62], "Ti87": [5.73, 7.37, 8.01], "Ti88": [9.19, 2.19, 3.0], "Ti89": [4.51, 3.84, 3.96], "Ti90": [1.5, 6.31, 1.97], "Ti91": [8.02, 9.75, 6.44], "Ti92": [6.54, 4.63, 6.6], "Ti93": [3.15, 10.07, -0.01], "Ti94": [9.02, 6.75, 7.08], "Ti95": [10.62, 10.78, 0.53], "Ti96": [1.13, 3.84, 3.64], "Ti97": [7.22, 3.37, 0.14], "Ti98": [9.9, 5.3, 10.18], "Ti99": [4.94, 8.68, 2.54], "Ti100": [7.38, 0.04, 2.01], "Ti101": [5.18, 2.3, 7.91], "Ti102": [2.29, 7.95, 7.55], "Ti103": [6.54, 6.63, 0.21], "Ti104": [10.45, 1.89, 5.76], "Ti105": [2.18, 9.62, 3.31], "Ti106": [7.88, 9.18, 9.34], "Ti107": [8.73, 5.3, 2.02], "Ir108": [4.15, 3.65, 0.41]}}, "gap_in_hse06_ev": 4.27, "gap_in_r2scan_ev": 3.01, "levels": [{"charges": "+1/0", "above_valence_edge_in_hse06_ev": 1.83, "below_conduction_edge_in_hse06_ev": 2.44, "above_valence_edge_in_r2scan_ev": 1.3}, {"charges": "0/−1", "above_valence_edge_in_hse06_ev": 2.54, "below_conduction_edge_in_hse06_ev": 1.74, "above_valence_edge_in_r2scan_ev": 1.88}, {"charges": "−1/−2", "above_valence_edge_in_hse06_ev": 3.91, "below_conduction_edge_in_hse06_ev": 0.36, "above_valence_edge_in_r2scan_ev": 3.04}, {"charges": "−2/−3", "above_valence_edge_in_hse06_ev": 3.58, "below_conduction_edge_in_hse06_ev": 0.69, "above_valence_edge_in_r2scan_ev": 3.38, "notes_on_hse06": ["Here a carrier lies mainly on the film's atoms beyond the defect's first neighbours at charge −3, in a trap that the film has anyway or that the defect made."]}, {"charges": "−1/−3", "above_valence_edge_in_hse06_ev": 3.75, "below_conduction_edge_in_hse06_ev": 0.53, "above_valence_edge_in_r2scan_ev": 3.21, "notes_on_hse06": ["Here a carrier lies mainly on the film's atoms beyond the defect's first neighbours at charge −3, in a trap that the film has anyway or that the defect made."]}], "vertical_levels": [{"from_charge": "+1", "to_charge": "0", "above_valence_edge_in_hse06_ev": 2.68, "below_conduction_edge_in_hse06_ev": 1.59}, {"from_charge": "0", "to_charge": "+1", "above_valence_edge_in_hse06_ev": 1.1, "below_conduction_edge_in_hse06_ev": 3.17}, {"from_charge": "0", "to_charge": "−1", "above_valence_edge_in_hse06_ev": 3.18, "below_conduction_edge_in_hse06_ev": 1.09}, {"from_charge": "−1", "to_charge": "0", "above_valence_edge_in_hse06_ev": 1.87, "below_conduction_edge_in_hse06_ev": 2.4}, {"from_charge": "−2", "to_charge": "−1", "above_valence_edge_in_hse06_ev": 2.67, "below_conduction_edge_in_hse06_ev": 1.6}], "u_by_charge_in_hse06_ev": {"0": 0.7, "−1": 1.37}, "states_in_hse06": [{"charge": "+1", "unpaired_electrons": 2, "carriers": "on or beside the defect", "lowest_of_the_charges_tried_at_fermi_levels": "below 1.83 eV", "formation_energy_in_r2scan_ev": 7.09, "correction_included_in_hse06_ev": 0.14, "bonds_of_the_added_Ir": "O at 1.84, O at 1.90, O at 1.94, O at 1.97, O at 1.99, O at 2.05 Å", "atoms_with_most_spin": [{"atom": "Ir108", "spin": 1.15}, {"atom": "O29", "spin": 0.35, "from_the_added_atom_angstrom": 1.8, "bonds": "Ir at 1.84, Ti at 1.84 Å"}, {"atom": "O51", "spin": 0.13, "from_the_added_atom_angstrom": 1.9, "bonds": "Ti at 1.92, Ir at 1.94, Ti at 2.10 Å"}, {"atom": "O25", "spin": 0.1, "from_the_added_atom_angstrom": 2.0, "bonds": "Ir at 1.99, Ti at 2.01, Ti at 2.13 Å"}], "other_minima": [{"uncorrected_energy_over_this_in_hse06_ev": 0.45, "unpaired_electrons": 0}, {"uncorrected_energy_over_this_in_hse06_ev": 1.02, "unpaired_electrons": 4}], "unpaired_electrons_tried_in_either_method": [0, 2, 4], "starts": {"HSE06": 3, "r²SCAN": 11}, "largest_force_ev_per_angstrom": 0.019, "relaxed_positions_of_atoms_that_moved_over_0.15_angstrom": {"O20": [3.62, 3.22, 7.04], "O25": [3.35, 5.82, 1.0], "O29": [2.49, 2.64, 11.16], "O33": [5.56, 4.19, 8.2], "O35": [0.96, 5.66, 4.07], "O48": [0.64, 8.33, 6.99], "O50": [1.58, 4.4, 2.05], "O52": [4.06, 0.59, 0.73], "O57": [4.77, 3.58, 2.24], "O65": [3.19, 4.46, 9.5], "O69": [10.61, 3.74, 10.22], "Ti76": [2.91, 6.64, -0.78], "Ti81": [5.2, 11.46, 10.21], "Ti83": [3.83, 4.86, 7.78], "Ir108": [4.18, 4.1, 0.43]}}, {"charge": "0", "unpaired_electrons": 1, "carriers": "on or beside the defect", "lowest_of_the_charges_tried_at_fermi_levels": "above 1.83 eV and below 2.54 eV", "formation_energy_in_r2scan_ev": 8.39, "bonds_of_the_added_Ir": "O at 1.90, O at 1.96, O at 1.96, O at 1.96, O at 2.05, O at 2.15 Å", "atoms_with_most_spin": [{"atom": "Ir108", "spin": 0.66}], "other_minima": [{"uncorrected_energy_over_this_in_hse06_ev": 0.77, "unpaired_electrons": 3}], "unpaired_electrons_tried_in_either_method": [1, 3, 5], "starts": {"HSE06": 2, "r²SCAN": 12}, "largest_force_ev_per_angstrom": 0.022, "relaxed_positions_of_atoms_that_moved_over_0.15_angstrom": {"O20": [3.62, 3.22, 7.07], "O25": [3.28, 5.91, 1.06], "O29": [2.4, 2.57, 11.09], "O50": [1.58, 4.36, 2.01], "O57": [4.76, 3.57, 2.26], "O65": [3.22, 4.47, 9.54], "O68": [1.56, 7.71, 2.96], "Ti76": [2.91, 6.63, -0.73], "Ti81": [5.2, 11.48, 10.2], "Ti83": [3.83, 4.86, 7.82], "Ir108": [4.21, 4.08, 0.45]}}, {"charge": "−1", "unpaired_electrons": 0, "carriers": "on or beside the defect", "lowest_of_the_charges_tried_at_fermi_levels": "above 2.54 eV and below 3.75 eV", "formation_energy_in_r2scan_ev": 10.26, "correction_included_in_hse06_ev": -0.06, "bonds_of_the_added_Ir": "O at 1.95, O at 2.01, O at 2.01, O at 2.02, O at 2.05, O at 2.17 Å", "other_minima": [{"uncorrected_energy_over_this_in_hse06_ev": 0.62, "unpaired_electrons": 2}], "unpaired_electrons_tried_in_either_method": [0, 2, 4], "starts": {"HSE06": 2, "r²SCAN": 12}, "largest_force_ev_per_angstrom": 0.03, "relaxed_positions_of_atoms_that_moved_over_0.15_angstrom": {"O20": [3.63, 3.19, 7.05], "O25": [3.29, 5.91, 1.09], "O29": [2.36, 2.54, 11.05], "O33": [5.57, 4.18, 8.21], "O48": [0.6, 8.42, 7.27], "O50": [1.57, 4.35, 1.99], "O51": [6.02, 4.97, 0.36], "O57": [4.79, 3.59, 2.3], "O65": [3.14, 4.45, 9.5], "O68": [1.57, 7.72, 2.95], "Ti76": [2.97, 6.58, -0.71], "Ti78": [0.7, 7.27, 4.71], "Ti81": [5.19, 11.48, 10.2], "Ti83": [3.81, 4.84, 7.83], "Ir108": [4.22, 4.07, 0.43]}}, {"charge": "−2", "unpaired_electrons": 1, "carriers": "on or beside the defect", "formation_energy_in_r2scan_ev": 13.3, "correction_included_in_hse06_ev": -0.04, "bonds_of_the_added_Ir": "O at 1.97, O at 2.00, O at 2.01, O at 2.03, O at 2.26 Å", "atoms_with_most_spin": [{"atom": "Ir108", "spin": 0.77}], "other_minima": [{"uncorrected_energy_over_this_in_hse06_ev": 0.39, "unpaired_electrons": 3, "carriers": "some trapped elsewhere in the film"}], "unpaired_electrons_tried_in_either_method": [1, 3], "starts": {"HSE06": 2, "r²SCAN": 15}, "largest_force_ev_per_angstrom": 0.017, "relaxed_positions_of_atoms_that_moved_over_0.15_angstrom": {"O20": [3.67, 3.21, 7.17], "O29": [2.38, 2.4, 11.15], "O40": [5.15, 2.34, 9.82], "O57": [4.78, 3.46, 2.41], "O65": [3.18, 4.48, 9.68], "Ir108": [4.26, 3.9, 0.57]}}, {"charge": "−3", "unpaired_electrons": 2, "carriers": "some trapped elsewhere in the film", "lowest_of_the_charges_tried_at_fermi_levels": "above 3.75 eV", "formation_energy_in_r2scan_ev": 16.68, "correction_included_in_hse06_ev": -0.07, "bonds_of_the_added_Ir": "O at 1.97, O at 2.00, O at 2.01, O at 2.03, O at 2.26 Å", "atoms_with_most_spin": [{"atom": "Ir108", "spin": 0.77}, {"atom": "Ti88", "spin": 0.76, "from_the_added_atom_angstrom": 5.8, "bonds": "O at 2.03, O at 2.03, O at 2.04, O at 2.05, O at 2.10, O at 2.10, O at 2.18 Å"}], "other_minima": [{"uncorrected_energy_over_this_in_hse06_ev": 0.53, "unpaired_electrons": 4}, {"uncorrected_energy_over_this_in_hse06_ev": 0.59, "unpaired_electrons": 0, "carriers": "on or beside the defect"}, {"uncorrected_energy_over_this_in_hse06_ev": 0.67, "unpaired_electrons": 0, "carriers": "on or beside the defect"}], "unpaired_electrons_tried_in_either_method": [0, 2, 4], "starts": {"HSE06": 4, "r²SCAN": 17}, "largest_force_ev_per_angstrom": 0.037, "relaxed_positions_of_atoms_that_moved_over_0.15_angstrom": {"O20": [3.66, 3.22, 7.17], "O29": [2.38, 2.4, 11.15], "O40": [5.16, 2.34, 9.83], "O57": [4.77, 3.46, 2.42], "O65": [3.18, 4.48, 9.68], "Ir108": [4.26, 3.9, 0.57]}}]}